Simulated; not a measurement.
{"formula": "CaFeAl3", "space_group": "Pm-3m", "property": "electric field gradients and quadrupole couplings", "method": {"name": "r²SCAN", "program": "dft", "known_error": "In our tests on 74 crystals, none a known magnet or with a U, 83 quadrupole couplings lay typically 10% from the measured ones, but small ones can be far off, and in four salts with nearly degenerate d orbitals Fe's Mössbauer splittings were mostly 1.6 to 3 times too large."}, "notes": ["The gradients are for atoms at rest. Vzz is the tensor's principal value of largest size. A coupling is the size of eQVzz/h, for the isotope's tabulated quadrupole moment Q (Stone, IAEA, INDC(NDS)-0833, 2021).", "The gradients are those of the magnetic state, whose order, uneven filling of the orbitals or slight distortion can give a site a gradient or an asymmetry that the structure's symmetry forbids. Where it makes a site's atoms differ, the largest is given. An NQR line leaves out the hyperfine field of that order, which would split it.", "The remaining notes are on the crystal's structure and ground state.", "r²SCAN puts the magnetic metals Cr, Fe and Co too low in energy beside many of their compounds, so one that has been made can seem unstable, most of all where that element is among its competing phases.", "r²SCAN can give a metal moments that are too large, or that the real one lacks, and can choose the wrong order."], "values": {"sites": {"Ca": {"Vzz_1e21_V_per_m2": 0.0}, "Fe": {"Vzz_1e21_V_per_m2": 0.0}, "Al": {"Vzz_1e21_V_per_m2": -5.94, "asymmetry": 0.0, "Vzz_axis": "along ⟨100⟩ (towards a neighbouring Fe)", "isotope": "27Al", "quadrupole_coupling_size_MHz": 21.1, "highest_NQR_line_MHz": 6.32}}}, "structure": {"cell": {"a": 4.549}, "sites": [["Ca", "1a", 0, 0, 0], ["Fe", "1b", 0.5, 0.5, 0.5], ["Al", "3c", 0, 0.5, 0.5]], "relaxed_in": "r²SCAN", "starting_structure": "a calculated one from the Alexandria database"}, "ground_state": {"method": "r²SCAN", "program": "dft", "energy_above_hull_meV_per_atom": 140, "magnetic_order": "ferromagnetic"}, "notes_on_the_results": {"notes": ["Among the atoms of Al, Vzz lies along 3 different directions.", "By Löwdin's projections, Al's p orbital along the axis of Vzz holds 0.85 electrons, and the two across it 0.67 each on average. These counts move charge from anions to cations, so they compare only between sites with like neighbours, and to about 0.03 electron. In our tests an imbalance of under 0.2 electron followed the gradient poorly."]}, "run_times": {"this_property": ["r²SCAN single point with electric field gradients, 2 runs (5 atoms, spin-polarised): 13 s (2,048 k-points) and 24 s (4,394 k-points) on 4 vCPUs (AMD EPYC).", "r²SCAN single point (5 atoms, 11×11×11 k-mesh, spin-polarised): 11 s on 4 vCPUs (AMD EPYC).", "Together these used 3.2 vCPU-minutes."]}}